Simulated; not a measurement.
{"subject": "Segregation of Zr to the coincidence interface of Ru(0001) with Ti-terminated TiN(111)", "series": ["Guests at the coincidence interface of Ru(0001) with Ti-terminated TiN(111), in which the guest changes", "Zr at the interfaces of Ru (hcp), in which the other material or the faces that meet changes"], "method": "Plane-wave PAW r²SCAN, at a cutoff of 510 eV, with no spin–orbit coupling, zero-point energy or entropy. The periodic cell has 187 sites and one guest for every 1.01 nm² of the interface, 10.8 Å from its images. Its size is fixed, and its second interface, whose atoms are held, is 12.9 Å away across the Ru. The learned potential PET-MAD proposed forms at the interface from 27 starts. r²SCAN relaxed 7 of those forms, mostly the likeliest to be lowest. The perfect crystal, in a cell of 96 sites, was searched likewise. The starts had the guest both on sites and in holes, and an atom that it replaces goes to the perfect crystal. A guest beside a vacancy wasn't tried, and a large one may lie lower there. Nor was it tried on the sites of the TiN or inside that, where it may lie lower. Relaxations ran to 0.015 eV/Å, looser than the program's default, on 4 k-points with a Gaussian smearing of 0.25 eV. Each energy is a single point on 25 k-points, at a smearing of 0.15 eV, with a search for lower electronic states, extrapolated to no smearing. In those the program solves a few k-points and interpolates to the rest, which isn't its default, and the search's trials take a coarser mesh. The other cells' meshes are about as dense. The other methods are such single points on r²SCAN's lowest structures, scaled to their own volume of Ru: PBEsol (480 eV, lengths × 0.9954) and RPBE (480 eV, lengths × 1.0116). Neighbours are an element's atoms up to 1.25 times as far as its nearest. A segregation energy is a form's energy less that of the guest's lowest form in the perfect crystal, so a negative one means that the interface binds it. Whether the guest would dissolve or precipitate isn't tested.", "known_errors": "In our tests on 6 cases at interfaces, twice the area moved the lowest segregation energy by 0.04 eV on average (8% of the mean size, and at most 0.11 eV), and the change in the work of separation by 0.07 eV on average (8% of the mean size, and at most 0.18 eV). Harder searches on other potentials found a form over 0.05 eV lower, in the bulk or at the interface, in none of 20 random cases, and on the faces in 4 of 20. None of those tests had a compound wire or SiO2. ", "lab_check": "Too few measurements could be compared to pass or fail our segregation energies at interfaces. Against the only one, a loosely measured enthalpy at Al's interface with Al₂O₃, r²SCAN bound the guest too weakly, by 57% of the measured size.", "clean_interface": {"method": "r²SCAN", "surface_cells_of_wire_and_partner": [16, 13], "angle_between_their_shortest_lattice_vectors_deg": 13.9, "wire_strain_percent": 0, "partner_principal_strains_percent": [0.3, 0.3], "wire_thickness_A": 12.9, "partner_thickness_A": 9.5, "wire_atoms_in_a_full_layer": 16, "wire_atoms_added_at_the_interface": 0, "wires_outer_layers": [{"atoms": 16, "spacing_from_the_partners_first_layer_A": 2.24}], "pairs_across_the_interface": {"Ru-N": {"shortest_A": 3.45}, "Ru-Ti": {"shortest_A": 2.41, "within_3.67_A": {"pairs_per_nm2": 53.3, "mean_A": 2.99}}}, "work_of_separation_J_m2": 5.19, "work_of_parting_one_layer_within_the_wire_J_m2": 4.95, "found_by": "learned potentials' searches over translations and the number of the wire's atoms, with the lowest forms relaxed in r²SCAN. The orientation and termination were chosen, and the interface was kept sharp."}, "in_the_perfect_crystal": [{"form": "in place of Ru", "r²SCAN": {"site_without_the_guest": {"neighbours": "12 Ru at a mean 2.67 Å", "Voronoi_volume_A3": 13.5}, "guest_to_neighbours_A": {"Ru": [2.71, 2.71, 2.71, 2.71, 2.71, 2.71, 2.76, 2.76, 2.76, 2.76, 2.76, 2.77]}, "guest_Voronoi_volume_A3": 14.5, "largest_move_of_the_host_A": 0.07, "guest_Bader_charge_e": 1.58, "guest_Hirshfeld_moment_muB": 0.0}, "PBEsol": {"guest_Hirshfeld_moment_muB": 0.0}, "RPBE": {"guest_Hirshfeld_moment_muB": 0.0}}], "at_the_interface": [{"form": "in place of Ru, 3.2 Å from the plane", "such_places_per_nm2": 2.96, "r²SCAN": {"site_without_the_guest": {"neighbours": "12 Ru at a mean 2.67 Å", "Voronoi_volume_A3": 13.5}, "guest_to_neighbours_A": {"Ru": [2.63, 2.72, 2.74, 2.74, 2.75, 2.75, 2.76, 2.77, 2.77, 2.77, 2.77, 2.8]}, "guest_Voronoi_volume_A3": 14.7, "largest_move_of_the_host_A": 0.18, "guest_Bader_charge_e": 1.59, "guest_Hirshfeld_moment_muB": 0.0, "segregation_energy_eV": -0.33}, "PBEsol": {"guest_Hirshfeld_moment_muB": 0.0}, "RPBE": {"guest_Hirshfeld_moment_muB": 0.0}}, {"form": "in place of Ru, 3.2 Å from the plane", "such_places_per_nm2": 2.96, "r²SCAN": {"site_without_the_guest": {"neighbours": "12 Ru at a mean 2.67 Å", "Voronoi_volume_A3": 13.5}, "guest_to_neighbours_A": {"Ru": [2.69, 2.69, 2.74, 2.74, 2.75, 2.76, 2.76, 2.76, 2.77, 2.77, 2.78, 2.78]}, "guest_Voronoi_volume_A3": 14.7, "largest_move_of_the_host_A": 0.17, "guest_Bader_charge_e": 1.59, "guest_Hirshfeld_moment_muB": 0.0, "segregation_energy_eV": -0.3}}, {"form": "in place of Ru, 3.2 Å from the plane", "such_places_per_nm2": 0.99, "r²SCAN": {"site_without_the_guest": {"neighbours": "12 Ru at a mean 2.67 Å", "Voronoi_volume_A3": 13.5}, "guest_to_neighbours_A": {"Ru": [2.7, 2.7, 2.7, 2.75, 2.75, 2.75, 2.75, 2.75, 2.75, 2.79, 2.79, 2.79]}, "guest_Voronoi_volume_A3": 14.7, "largest_move_of_the_host_A": 0.15, "guest_Bader_charge_e": 1.59, "guest_Hirshfeld_moment_muB": 0.0, "segregation_energy_eV": -0.28}}, {"form": "in place of Ru, 3.2 Å from the plane", "such_places_per_nm2": 2.96, "r²SCAN": {"site_without_the_guest": {"neighbours": "12 Ru at a mean 2.67 Å", "Voronoi_volume_A3": 13.5}, "guest_to_neighbours_A": {"Ru": [2.7, 2.71, 2.73, 2.74, 2.75, 2.76, 2.76, 2.77, 2.77, 2.77, 2.79, 2.79]}, "guest_Voronoi_volume_A3": 14.8, "largest_move_of_the_host_A": 0.21, "guest_Bader_charge_e": 1.59, "guest_Hirshfeld_moment_muB": 0.0, "segregation_energy_eV": -0.16}}, {"form": "in place of Ru, 3.3 Å from the plane (the tightest site)", "such_places_per_nm2": 2.96, "r²SCAN": {"site_without_the_guest": {"neighbours": "12 Ru at a mean 2.66 Å", "Voronoi_volume_A3": 13.3}, "guest_to_neighbours_A": {"Ru": [2.59, 2.72, 2.72, 2.73, 2.73, 2.74, 2.75, 2.76, 2.76, 2.77, 2.77, 2.78]}, "guest_Voronoi_volume_A3": 14.4, "largest_move_of_the_host_A": 0.27, "guest_Bader_charge_e": 1.57, "guest_Hirshfeld_moment_muB": 0.0, "segregation_energy_eV": -0.08}}, {"form": "in place of Ru, 3.3 Å from the plane", "such_places_per_nm2": 2.96, "r²SCAN": {"site_without_the_guest": {"neighbours": "12 Ru at a mean 2.67 Å", "Voronoi_volume_A3": 13.4}, "guest_to_neighbours_A": {"Ru": [2.67, 2.69, 2.73, 2.74, 2.75, 2.76, 2.76, 2.76, 2.76, 2.76, 2.77, 2.79]}, "guest_Voronoi_volume_A3": 14.6, "largest_move_of_the_host_A": 0.19, "guest_Bader_charge_e": 1.58, "guest_Hirshfeld_moment_muB": 0.0, "segregation_energy_eV": 0.03}}, {"form": "in place of Ru, 1.1 Å from the plane (the roomiest site)", "such_places_per_nm2": 2.96, "r²SCAN": {"site_without_the_guest": {"neighbours": "2 Ti at a mean 2.71 Å, 9 Ru at a mean 2.69 Å and 3 N at a mean 3.95 Å", "Voronoi_volume_A3": 14.3}, "guest_to_neighbours_A": {"Ru": [2.61, 2.69, 2.69, 2.69, 2.77, 2.77, 2.8, 2.81, 2.86], "Ti": [2.75, 2.96, 3.34], "N": [3.58, 4.2, 4.32]}, "guest_Voronoi_volume_A3": 15.4, "largest_move_of_the_host_A": 0.13, "guest_Bader_charge_e": 1.32, "guest_Hirshfeld_moment_muB": 0.0, "segregation_energy_eV": 0.18}}], "lowest_form": {"segregation_energy_eV": {"r²SCAN": -0.33, "PBEsol": -0.32, "RPBE": -0.29}, "agreement": "The methods agree on the sign. In r²SCAN, PBEsol and RPBE the interface binds the guest. They span 0.04 eV, or 12% of the largest."}, "cohesion": {"method": "The cell is parted between its two materials by 13 Å of vacuum, with a dipole correction, and relaxed. The change in the work of separation is the guest's energy on the faces less that in its lowest form at the interface (Rice and Wang's measure), so a positive one strengthens it and a negative one embrittles it. This is ideal brittle parting, with no plasticity, and it matters only as far as the guest gathers there. r²SCAN relaxed 3 of the potential's forms on the faces. The two materials stay joined at the cell's second interface.", "lab_check": "This sort missed its lab check, of the sign of a guest's effect on adhesion. With the guest in the lowest form that counted on either face, r²SCAN (in some cases r²SCAN+rVV10) had the right sign in 12 of 13 cases where it lowers a measured adhesion, and in 6 of 11 where it raises one (3 of 11 before we found values on oxides' faces unsound, and stopped counting them). With the guest kept on the wire's face those were 9 of 13 and 9 of 11. Most of the measurements are loose, and a bare face can be far more reactive than a real one.", "doubts": ["Some of these results are doubtful; see the notes after them."], "with_the_guest_on_the_face_of_the_wire": {"form": "in place of Ru, 0.4 Å beyond the outermost plane of the face of Ru", "r²SCAN": {"site_without_the_guest": {"neighbours": "9 Ru at a mean 2.66 Å"}, "guest_off_that_site_A": 0.37, "guest_to_neighbours_A": {"Ru": [2.81, 2.81, 2.82, 2.82, 2.82, 2.82, 2.87, 2.87, 2.87]}, "largest_move_of_the_host_A": 0.09, "guest_Bader_charge_e": 1.52, "guest_Hirshfeld_moment_muB": 0.0, "change_in_work_function_eV": -0.17, "segregation_energy_eV": -1.59}, "PBEsol": {"guest_Hirshfeld_moment_muB": 0.0}, "RPBE": {"guest_Hirshfeld_moment_muB": 0.0}, "change_in_work_of_separation_eV_per_guest": {"r²SCAN": -1.26, "PBEsol": -1.32, "RPBE": -1.07}, "at_this_coverage": {"r²SCAN": {"J_m2": -0.2, "percent_of_the_clean_work": -3.8}}, "agreement": "The methods agree on the sign. In r²SCAN, PBEsol and RPBE it lowers the work of separation of the interface. They span 0.25 eV, or 19% of the largest."}, "with_the_guest_on_the_face_of_the_other_material": {"form": "added, 2.1 Å beyond the outermost plane of the face of TiN", "r²SCAN": {"guest_to_neighbours_A": {"Ti": [2.76, 2.76, 2.77], "N": [3.74, 3.74, 3.75]}, "largest_move_of_the_host_A": 0.06, "guest_Bader_charge_e": -0.11, "guest_Hirshfeld_moment_muB": 1.59, "change_in_work_function_eV": -0.87, "segregation_energy_eV": 0.89}, "PBEsol": {"guest_Hirshfeld_moment_muB": 1.23}, "RPBE": {"guest_Hirshfeld_moment_muB": 1.42}, "change_in_work_of_separation_eV_per_guest": {"r²SCAN": 1.22, "PBEsol": 1.49, "RPBE": 1.34}, "at_this_coverage": {"r²SCAN": {"J_m2": 0.19, "percent_of_the_clean_work": 3.7}}, "agreement": "The methods agree on the sign. In r²SCAN, PBEsol and RPBE it raises the work of this parting, which isn't the easiest. They span 0.27 eV, or 18% of the largest."}, "notes_on_the_results": {"doubts": ["In r²SCAN, PBEsol and RPBE, on the faces, the cell without the guest is magnetic, and the guest can change its moments.", "The clean Ru parts more easily within itself, so this isn't where the joint would break, and its own atoms may also gain by staying on the other face."]}}, "structure": {"about": "The lowest form at the interface, relaxed in r²SCAN, in Å, from the guest outwards. The interface is normal to z.", "cell": [[10.817, 0.0, 0.0], [-5.409, 9.368, 0.0], [5.409, -3.123, 22.366]], "atoms": "Zr 0.00 0.00 0.00; Ru 1.28 0.83 2.15; Ru -2.72 0.01 -0.10; Ru 0.02 -1.66 2.18; Ru -1.34 -2.39 -0.11; Ru 1.41 -2.36 -0.08; Ru 2.75 0.02 -0.12; Ru 0.04 -1.57 -2.27; Ru -1.45 0.90 2.17; Ru -1.35 0.82 -2.27; Ru -1.34 2.42 -0.12; Ru 1.37 2.40 -0.17; Ru 1.40 0.81 -2.28; Ru -2.66 -1.56 2.03; Ru 2.70 -1.50 2.05; Ru 0.00 3.21 1.94; Ru -2.65 -1.53 -2.22; Ru 2.72 -1.53 -2.22; Ru 0.02 3.14 -2.25; Ti -0.63 -0.20 4.25; Ru 0.03 0.02 -4.38; Ru 2.69 3.10 1.93; Ru -4.05 0.82 2.02; Ru 4.05 0.82 2.05; Ru -2.68 3.18 2.02; Ru -4.01 -2.31 -0.13; Ru 1.43 -3.90 2.06; Ru -4.02 2.37 -0.11; Ru 0.06 -4.66 -0.11; Ru -1.30 -3.88 -2.24; Ru -4.02 0.80 -2.23; Ru -1.30 -4.00 2.03; Ru 4.08 -2.29 -0.11; Ru 1.39 -3.87 -2.23; Ru -2.67 3.16 -2.24; Ru 4.09 0.79 -2.24; Ru 2.74 3.14 -2.26; Ti 2.28 0.56 4.26; Ti 0.18 2.62 4.29; Ti 1.40 -2.32 4.28; Ru -1.31 -2.32 -4.42; Ru -2.67 0.03 -4.42; Ru 1.38 2.37 -4.39; Ru -1.33 2.38 -4.41; Ru 1.40 -2.32 -4.42; Ru 2.75 0.01 -4.42; Ru -5.39 0.04 -0.10; Ru 2.75 -4.64 -0.12; Ti -1.51 -2.99 4.26; Ti -2.76 1.97 4.30; N 1.03 -0.64 5.45; Ti -3.60 -0.85 4.28; N -1.09 1.50 5.46; N -1.93 -1.33 5.45; Ru 4.18 -3.79 2.03; Ru 4.08 -3.86 -2.24; Ru 5.51 -1.51 2.02; Ru 5.45 -1.53 -2.23; N 1.87 2.25 5.41; Ti 4.27 -1.60 4.24; Ti 3.15 3.51 4.27; Ru -4.00 -2.30 -4.39; Ru -4.02 2.36 -4.40; Ru 0.04 4.72 -4.37; Ru 4.10 -2.31 -4.40; N 0.14 -3.50 5.43; Ru -5.40 3.07 2.02; Ru -5.37 3.14 -2.22; Ru 1.38 0.80 -6.49; Ru -1.31 0.83 -6.51; Ru 0.05 -1.52 -6.52; Ti 0.60 -5.17 4.24; N 3.93 0.07 5.46; Ti 0.59 1.04 6.64; N -4.00 0.80 5.47; N 3.06 -2.83 5.43; Ti 5.18 1.28 4.29; Ti -0.26 -1.83 6.65; Ru -5.36 0.02 -4.40; Ru -2.67 4.71 -4.41; Ti -2.34 0.33 6.65; Ti 3.45 -4.51 4.25; Ru -6.74 2.35 -0.13; Ru 5.44 -4.63 -0.16; Ru -2.64 -1.52 -6.51; Ru 0.02 3.16 -6.46; Ru 2.76 -1.55 -6.52; Ti 2.68 -1.13 6.64; N -3.19 3.66 5.45; Ti -1.51 3.21 6.63; Ti 3.49 1.76 6.63; Ru -4.01 0.81 -6.55; Ru -2.69 3.16 -6.52; N -0.67 -0.15 7.89; Ti 1.80 -4.01 6.64; Ru 6.85 -3.89 1.92; Ru 6.81 -3.87 -2.25; N 2.25 0.56 7.87; Ti -1.10 -4.71 6.63; N 0.16 2.73 7.86; N 5.96 -2.07 5.43; N 1.41 -2.32 7.88; Ru -6.71 2.35 -4.40; Ti -4.43 2.48 6.64; Ru -5.36 4.70 -4.40; Ti 6.30 -3.73 4.26; Ru -5.34 -1.54 -6.51; N -1.51 -3.03 7.87; N -2.76 2.01 7.90; Ru -1.30 5.50 -6.49; Ru 0.04 0.05 -8.66; N -6.06 2.97 5.44; Ti 5.58 -0.41 6.64; N -3.59 -0.88 7.89; Ti 4.73 -3.29 6.63; Ru 1.33 2.38 -8.55; N 5.13 -5.00 5.40; Ru -5.38 3.13 -6.51; Ru -1.24 -2.36 -8.65; Ru 1.40 -2.32 -8.64; Ru 2.69 -0.01 -8.65; Ru -2.64 0.06 -8.67; Ru -1.33 2.47 -8.65; N 3.07 3.45 7.86; N 4.32 -1.61 7.88; Ti 1.00 -0.63 9.12; Ti -1.09 1.53 9.13; Ru -8.06 4.68 -0.16; Ru -6.71 0.78 -6.52; Ti -1.92 -1.35 9.12; Ru -4.02 5.48 -6.53; N 0.56 -5.20 7.88; N 5.15 1.28 7.89; Ti 1.83 2.25 9.11; N 3.47 -4.49 7.87; Ti 0.14 -3.51 9.12; Ru -3.90 -2.35 -8.65; Ru 0.09 4.76 -8.55; Ru -4.05 2.36 -8.67; Ru 4.13 -2.33 -8.66; Ti 3.90 0.07 9.12; Ti 3.07 -2.82 9.12; Ti -4.01 0.80 9.16; Ru -5.33 -0.02 -8.67; Ru -2.65 4.78 -8.65; Ru -8.06 4.70 -4.38; N 0.59 1.07 10.30; Ti 7.64 -2.56 6.62; N -0.25 -1.81 10.33; N 8.03 -4.21 5.40; N -2.33 0.37 10.35; Ti 4.73 2.96 9.13; N 2.66 -1.14 10.33; Ru -8.07 3.12 -6.47; N 6.39 -3.76 7.86; Ru -6.71 5.48 -6.50; N -1.51 3.23 10.31; Ti 6.82 -5.44 6.60; Ti 2.22 -5.68 9.12; Ti 1.00 -0.66 -10.91; N 3.46 1.75 10.31; Ti -1.09 1.48 -10.87; Ti 5.98 -2.08 9.12; Ti -1.95 -1.32 -10.86; N 1.79 -4.00 10.33; Ru -5.38 4.69 -8.66; Ru -6.79 2.28 -8.65; Ti 1.92 2.21 -10.88; N -4.47 2.48 10.35; Ti 5.14 -4.97 9.11; Ti -4.01 0.80 -10.88; Ti 3.03 -2.80 -10.91; Ti -0.34 4.33 -10.88; N 5.59 -0.43 10.35; N 4.74 -3.31 10.30; Ti -3.20 3.64 -10.86; Ti -4.89 -2.06 -10.87; Ru -8.04 4.64 -8.55; Ru -9.40 5.50 -6.46; Ti -6.05 2.99 -10.87; Ti -6.88 0.08 -10.86; Ti 8.05 -4.23 9.11; N 7.66 -2.57 10.31; Ti -5.24 5.88 -10.91; N 6.81 -5.44 10.28; Ti -8.19 5.23 -10.88; N 9.69 -4.72 10.30"}, "run_times": ["relaxations with the learned potential PET-MAD, which propose the guest's sites, 3 runs (96 to 187 atoms): 101 to 279 s each on 16 vCPUs (AMD EPYC, Intel Xeon).", "r²SCAN relaxation, 10 runs (96 to 187 atoms): 80 to 544 s each on 8 vCPUs (AMD EPYC).", "r²SCAN single point, with a search for lower electronic states, in the DFT code, 2 runs (96 atoms): 664 to 1,066 s each on 8 vCPUs (AMD EPYC).", "PBEsol stresses of the perfect crystal, for its lattice, in the DFT code (2 atoms): 13 s on 16 vCPUs (AMD EPYC).", "PBEsol single point, with a search for lower electronic states, in the DFT code, 2 runs (96 atoms): 370 to 578 s each on 8 vCPUs (AMD EPYC).", "RPBE stresses of the perfect crystal, for its lattice, in the DFT code (2 atoms): 13 s on 16 vCPUs (AMD EPYC).", "RPBE single point, with a search for lower electronic states, in the DFT code, 2 runs (96 atoms): 524 to 588 s each on 8 vCPUs (AMD EPYC).", "r²SCAN relaxation, in which at least one calculation stopped for want of memory, 3 runs: 364 to 511 s each on 8 vCPUs (AMD EPYC).", "r²SCAN relaxation, 3 runs (187 atoms): 16 to 51 s each on one H200.", "r²SCAN relaxation, 3 runs (187 to 188 atoms): 17 to 63 s each on one H100.", "r²SCAN single point, with a search for lower electronic states, in the DFT code, 2 runs (187 atoms): 74 to 123 s each on one H200.", "r²SCAN single point, with a search for lower electronic states, in the DFT code, 6 runs (187 atoms): 1,532 to 4,691 s each on 16 vCPUs (AMD EPYC, AMD EPYC 9755, Intel Xeon).", "r²SCAN single point, with a search for lower electronic states, in the DFT code, in which at least one calculation stopped for want of memory: 90 s on 16 vCPUs (AMD EPYC).", "r²SCAN single point, with a search for lower electronic states, in the DFT code, 5 runs (187 to 188 atoms): 74 to 392 s each on one H100.", "PBEsol single point, with a search for lower electronic states, in the DFT code (187 atoms): 1,134 s on 16 vCPUs (Intel Xeon).", "PBEsol single point, with a search for lower electronic states, in the DFT code (187 atoms): 73 s on one H200.", "RPBE single point, with a search for lower electronic states, in the DFT code (187 atoms): 1,125 s on 16 vCPUs (AMD EPYC).", "RPBE single point, with a search for lower electronic states, in the DFT code, 5 runs (187 to 188 atoms): 42 to 178 s each on one H100.", "r²SCAN relaxation, in which at least one calculation stopped for want of memory, 5 runs: 588 to 813 s each on 16 vCPUs (AMD EPYC, AMD EPYC 9755, Intel Xeon).", "r²SCAN relaxation, 3 runs (187 to 188 atoms): 750 to 1,408 s each on 32 vCPUs (AMD EPYC).", "PBEsol single point, with a search for lower electronic states, in the DFT code, 4 runs (187 to 188 atoms): 47 to 129 s each on one H100."]}